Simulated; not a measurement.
{"formula": "Ba2Ag3In5", "space_group": "Ibam", "property": "plasma frequency and Fermi velocity", "method": {"name": "r²SCAN", "program": "The DFT code and BoltzTraP2 26.3.1", "known_error": "In our tests on 28 metals, its plasma frequencies missed the measured ones by 13% in the median and were mostly too high, most of all in the magnets Fe and FeSn, at 1.7 and 2.6 times the measured."}, "notes": ["BoltzTraP2 interpolated the bands from 12836 irreducible k-points. The sums over the Fermi surface are at 300 K, without spin–orbit coupling. The plasma frequency is Drude's, unscreened. All electrons are taken to have one mean free path λ, which isn't calculated. Correlations that make electrons heavier are left out."], "values": {"plasma_frequency_eV": 3.55, "rms_fermi_velocity_1e5_m_per_s": 5.14, "resistivity_times_mean_free_path_1e-16_ohm_m2": 21.6, "lowest_plasma_frequency_eV": 3.02, "highest_plasma_frequency_eV": 3.94, "resistivity_times_mean_free_path_along_best_axis_1e-16_ohm_m2": 17.3, "resistivity_times_mean_free_path_along_worst_axis_1e-16_ohm_m2": 28.9}, "structure": {"cell": {"a": 11.918, "b": 13.58, "c": 6.816}, "sites": [["Ba", "8j", 0.2471, 0.1275, 0], ["Ag", "4a", 0, 0, 0.25], ["Ag", "8j", 0.1336, 0.3785, 0], ["In", "4b", 0.5, 0, 0.25], ["In", "8g", 0, 0.2568, 0.25], ["In", "8j", 0.1317, 0.8801, 0]], "relaxed_in": "r²SCAN", "starting_structure": "a calculated one from the Alexandria database"}, "ground_state": {"method": "r²SCAN", "program": "dft", "energy_above_hull_meV_per_atom": 18, "magnetic_order": "none"}, "notes_on_the_results": {"notes": ["The plasma frequency is 3.94 eV along c, 3.61 along b and 3.02 along a, with a root mean square of 3.55. On their own k-mesh, these sums have 0.50 states per eV and atom at the Fermi level.", "The resistivity times λ is 17.3 × 10⁻¹⁶ Ω m² along c, 21.5 along b and 28.9 along a, with a harmonic mean of 21.6."]}, "run_times": {"this_property": ["r²SCAN single point with band energies, 31 runs (20 atoms, 96 k-points): from 19 s (bands at 31 k-points) to 5.1 min (bands at 916 k-points) on 16 vCPUs, summing to 66 min.", "BoltzTraP2, band interpolation and Boltzmann transport, 5 runs (20 atoms): from 3 s (9 bands, 31 irreducible k-points) to 12 s (10 bands, 1,408 irreducible k-points) on 4 vCPUs (AMD EPYC), summing to 30 s.", "BoltzTraP2, band interpolation and Boltzmann transport, 2 runs (20 atoms, 10 bands): 84 s (4,508 irreducible k-points) and 9.4 min (12,836 irreducible k-points) on 32 vCPUs (AMD EPYC).", "Together these used 24 vCPU-hours."]}}